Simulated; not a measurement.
{"material": "amorphous Nb₀.₆P₀.₄O₂.₅ on GaN", "family": "amorphous insulators on GaN and silicon carbide", "design": {"channel": "GaN", "host": "Nb", "guest": "P", "share": 0.4, "nitrogen": 0}, "what": "one cell of amorphous Nb₀.₆P₀.₄O₂.₅", "formula": "Nb18O75P12", "method": "Quenched from the melt with the learned potential PET-MAD, which also gave the vibrations, and relaxed with its cell in r²SCAN (our DFT code). The gap with vibrations is from one snapshot, so its difference from the gap at rest is noisy. A gap is at Γ. It passes over one filled level for every 20 anions, and up to as many empty ones that are spread over fewer than ten atoms. The number of empty levels that are passed over is 3 in r²SCAN, 3 in HSE06, and in dielectric-dependent PBE0 3 at rest and 0 in the snapshot. So those four gaps may not all end on the same level. With no empty level passed over in each, and the same filled ones, the gaps would be 3.12, 4.19, 5.65 and 5.64 eV. Our DFT code is version 0.2.0, and VASP is version 6.6.1, in our patched build r10. PET-MAD gives forces in two ways, as the gradient of its energy and by a quicker direct prediction, which needn't agree with it. This cell was quenched with the gradient, and the glasses in the method's own check against measurements with the direct forces. The optical permittivity is from r²SCAN in VASP.", "check_against_measurements": {"summary": "Barriers for holes were compared with 18 photoemission values from three groups, mostly of simple oxides on GaN. A change of insulator within one group's values was 0.63 eV off, against 1.03 eV for predicting no change, but among the metal oxides alone it was hardly better than predicting no change. Barriers for electrons failed the same check (1.6 eV off, no better than no change), and oxynitrides, the interface's own dipole and the other properties are unchecked.", "properties": {"barrier for holes": {"bar": "missed, with an error in a change of 0.63 eV, where 0.5 was allowed and predicting no change gives 1.03", "least_change_taken_as_resolved": "0.65 eV"}}, "failed": {"barrier for electrons": "an error in a change of 1.63 eV, against a bar of 0.50 and 1.60 for predicting no change"}}, "known_limit": "Against 12 measured cases on GaN and SiC, ten of this method's conduction edges were within about 0.8 eV, as often high as low. MgO's was about 3 eV too low, and that of an oxide of Al and Ti 1.5 eV too high. So a change in the barrier for electrons between insulators was no better than predicting none.", "caveats": ["By our own rule, a cell is partly crystallised if its cations' strongest Bragg peak is over half a perfect crystal's. Glassy ones have 0.15 to 0.4 of it, and some lie between.", "The hybrid's gaps of these glasses can miss those of real films by about 2 eV either way. Silica's is 9.9 eV against a measured 8.9 (Afanas'ev and Stesmans, 2000), and MgO's barriers on GaN are 2.3 eV for holes and 0.1 for electrons, against a measured 1.2 and 2.8 (Supardan and colleagues, 2019)."], "quench_ps": 14.1, "partly_crystallised": false, "density_g_cm3": 3.155, "optical_permittivity_zz": 3.082, "gap_ev": {"r2scan": 3.574, "hse06": 4.656, "dielectric_dependent_pbe0": 6.122, "dielectric_dependent_pbe0_with_vibrations": 5.644}, "cations": {"Nb": {"anions_around": 5.444, "median_bond_angstrom": 2.001}, "P": {"anions_around": 4.0, "median_bond_angstrom": 1.529}}, "largest_force_left_ev_angstrom": 0.049, "structure_from_learned_potential": {"lattice_angstrom": [[12.114, 0.0, 0.0], [0.0, 12.114, 0.0], [0.0, 0.0, 12.114]], "sites_fractional": [["O", 0.316, 0.6477, 0.687], ["Nb", 0.1812, 0.9843, 0.7791], ["Nb", 0.9713, 0.5303, 0.2539], ["O", 0.9779, 0.4186, 0.1495], ["Nb", 0.8515, 0.735, 0.5584], ["O", 0.8007, 0.2094, 0.9554], ["O", 0.7733, 0.3325, 0.3292], ["Nb", 0.8129, 0.4543, 0.4341], ["O", 0.0373, 0.6551, 0.3519], ["O", 0.8815, 0.0072, 0.3233], ["P", 0.201, 0.1895, 0.4039], ["O", 0.1858, 0.1628, 0.0705], ["O", 0.2044, 0.6593, 0.4755], ["Nb", 0.5603, 0.1119, 0.1338], ["O", 0.7859, 0.3634, 0.5543], ["O", 0.146, 0.828, 0.3736], ["O", 0.1448, 0.1184, 0.8721], ["O", 0.8306, 0.9895, 0.7814], ["O", 0.1776, 0.2644, 0.4939], ["P", 0.1004, 0.7185, 0.4389], ["O", 0.6022, 0.4087, 0.2361], ["O", 0.8794, 0.8294, 0.2118], ["Nb", 0.4166, 0.022, 0.3836], ["O", 0.5121, 0.1021, 0.4822], ["O", 0.8725, 0.7659, 0.7097], ["O", 0.3335, 0.0073, 0.8435], ["O", 0.3443, 0.4254, 0.737], ["O", 0.3161, 0.7278, 0.2998], ["O", 0.1762, 0.8044, 0.1687], ["O", 0.9612, 0.4409, 0.3909], ["O", 0.3464, 0.4982, 0.5121], ["P", 0.5343, 0.7058, 0.8117], ["O", 0.6484, 0.9984, 0.0865], ["P", 0.5517, 0.4437, 0.3571], ["O", 0.4392, 0.2162, 0.8546], ["O", 0.6526, 0.5007, 0.4129], ["O", 0.6261, 0.9618, 0.5756], ["O", 0.4914, 0.0629, 0.687], ["P", 0.5985, 0.8487, 0.2736], ["O", 0.5772, 0.7738, 0.3686], ["Nb", 0.9967, 0.0847, 0.2436], ["O", 0.2961, 0.9352, 0.279], ["O", 0.4265, 0.1016, 0.0544], ["O", 0.4404, 0.4479, 0.9476], ["O", 0.5178, 0.5895, 0.7702], ["O", 0.4407, 0.8973, 0.4618], ["P", 0.1429, 0.2093, 0.958], ["Nb", 0.6825, 0.3671, 0.681], ["O", 0.7129, 0.9108, 0.2975], ["O", 0.4651, 0.5334, 0.3249], ["P", 0.6811, 0.2087, 0.917], ["Nb", 0.897, 0.3315, 0.0334], ["O", 0.8291, 0.5547, 0.2781], ["O", 0.2318, 0.8234, 0.7624], ["P", 0.5813, 0.0786, 0.5907], ["O", 0.6056, 0.2227, 0.0218], ["O", 0.5314, 0.9297, 0.9181], ["Nb", 0.473, 0.0641, 0.841], ["O", 0.2184, 0.3064, 0.9258], ["O", 0.7699, 0.8511, 0.9467], ["P", 0.6997, 0.3235, 0.2282], ["O", 0.5081, 0.3459, 0.4124], ["O", 0.0363, 0.9716, 0.1537], ["O", 0.0267, 0.7553, 0.5326], ["O", 0.039, 0.9207, 0.8], ["P", 0.8375, 0.8888, 0.3141], ["Nb", 0.8931, 0.873, 0.8269], ["O", 0.5881, 0.7147, 0.9259], ["O", 0.2206, 0.5026, 0.2999], ["Nb", 0.3659, 0.3547, 0.8746], ["O", 0.0986, 0.1212, 0.358], ["O", 0.4961, 0.6598, 0.5531], ["P", 0.3356, 0.7651, 0.7262], ["Nb", 0.315, 0.5759, 0.375], ["O", 0.1853, 0.0343, 0.6488], ["Nb", 0.6333, 0.8557, 0.003], ["Nb", 0.4234, 0.5221, 0.6415], ["Nb", 0.0161, 0.8019, 0.1209], ["O", 0.7589, 0.3528, 0.1231], ["O", 0.412, 0.7542, 0.8338], ["O", 0.6395, 0.1014, 0.865], ["O", 0.402, 0.8344, 0.6453], ["Nb", 0.3224, 0.1958, 0.1574], ["O", 0.5242, 0.9524, 0.2634], ["O", 0.7039, 0.7608, 0.5497], ["P", 0.2387, 0.8249, 0.2773], ["O", 0.6627, 0.3022, 0.8326], ["O", 0.9374, 0.1925, 0.1684], ["O", 0.2873, 0.0959, 0.4321], ["O", 0.8822, 0.4345, 0.9405], ["Nb", 0.5445, 0.8004, 0.555], ["O", 0.543, 0.4198, 0.6332], ["O", 0.9805, 0.8195, 0.9808], ["O", 0.0026, 0.6526, 0.1413], ["O", 0.6522, 0.1754, 0.6178], ["O", 0.6091, 0.795, 0.1591], ["O", 0.2457, 0.2389, 0.2921], ["O", 0.0277, 0.2537, 0.9709], ["O", 0.3677, 0.3193, 0.1101], ["O", 0.8621, 0.8276, 0.4183], ["O", 0.5907, 0.7787, 0.7262], ["O", 0.7381, 0.4861, 0.7285], ["O", 0.8498, 0.5896, 0.5241], ["O", 0.6546, 0.2046, 0.2293], ["O", 0.4423, 0.1356, 0.2561]]}, "structure_after_r2scan": {"lattice_angstrom": [[12.224, -0.034, 0.007], [-0.034, 11.799, 0.131], [0.007, 0.131, 11.84]], "sites_fractional": [["O", 0.3162, 0.637, 0.6932], ["Nb", 0.1825, 0.9754, 0.7601], ["Nb", 0.9712, 0.5365, 0.2412], ["O", 0.9768, 0.4251, 0.1322], ["Nb", 0.8516, 0.7381, 0.5665], ["O", 0.7927, 0.1972, 0.9644], ["O", 0.7789, 0.3299, 0.3302], ["Nb", 0.8215, 0.4562, 0.4345], ["O", 0.0404, 0.6645, 0.3402], ["O", 0.8901, 0.0271, 0.3329], ["P", 0.1989, 0.1959, 0.3893], ["O", 0.1888, 0.1239, 0.0192], ["O", 0.2035, 0.6491, 0.4706], ["Nb", 0.5592, 0.1107, 0.1417], ["O", 0.7953, 0.3628, 0.5586], ["O", 0.1569, 0.8325, 0.3756], ["O", 0.138, 0.1317, 0.8161], ["O", 0.8371, 0.0055, 0.7896], ["O", 0.2279, 0.3111, 0.4171], ["P", 0.1036, 0.7174, 0.4364], ["O", 0.6109, 0.4129, 0.2329], ["O", 0.8854, 0.8444, 0.2215], ["Nb", 0.4128, 0.0293, 0.3901], ["O", 0.5082, 0.1101, 0.4859], ["O", 0.8722, 0.7692, 0.7193], ["O", 0.3248, 0.0067, 0.8432], ["O", 0.3422, 0.4098, 0.7456], ["O", 0.3268, 0.7357, 0.3015], ["O", 0.1827, 0.8045, 0.1654], ["O", 0.967, 0.4436, 0.3827], ["O", 0.3488, 0.4897, 0.5119], ["P", 0.5321, 0.6899, 0.8243], ["O", 0.6455, 0.0002, 0.088], ["P", 0.5609, 0.4471, 0.357], ["O", 0.432, 0.2208, 0.8719], ["O", 0.6619, 0.5039, 0.4131], ["O", 0.6163, 0.9638, 0.586], ["O", 0.4841, 0.0743, 0.6939], ["P", 0.6075, 0.8601, 0.2859], ["O", 0.5846, 0.785, 0.3853], ["Nb", 0.0196, 0.1056, 0.2669], ["O", 0.3007, 0.9453, 0.2684], ["O", 0.4297, 0.0746, 0.0454], ["O", 0.4, 0.47, 0.9643], ["O", 0.5163, 0.5718, 0.7821], ["O", 0.4325, 0.8992, 0.467], ["P", 0.1304, 0.1974, 0.9243], ["Nb", 0.6851, 0.3707, 0.6814], ["O", 0.7196, 0.9266, 0.3052], ["O", 0.4747, 0.5382, 0.3244], ["P", 0.6762, 0.2076, 0.921], ["Nb", 0.9001, 0.3201, 0.0267], ["O", 0.8314, 0.5595, 0.2693], ["O", 0.2323, 0.8101, 0.7775], ["P", 0.5748, 0.0848, 0.5994], ["O", 0.598, 0.2248, 0.0265], ["O", 0.5309, 0.9207, 0.9191], ["Nb", 0.4624, 0.0657, 0.8542], ["O", 0.1884, 0.313, 0.9131], ["O", 0.7677, 0.8482, 0.9502], ["P", 0.705, 0.3234, 0.2284], ["O", 0.5187, 0.3439, 0.4123], ["O", 0.0555, 0.9793, 0.1889], ["O", 0.0311, 0.7511, 0.5325], ["O", 0.039, 0.919, 0.7798], ["P", 0.8444, 0.9076, 0.3238], ["Nb", 0.8965, 0.8832, 0.8334], ["O", 0.5882, 0.6997, 0.9396], ["O", 0.2335, 0.5113, 0.2807], ["Nb", 0.3465, 0.3561, 0.8981], ["O", 0.0806, 0.1526, 0.4155], ["O", 0.4947, 0.6546, 0.5597], ["P", 0.3359, 0.7546, 0.7383], ["Nb", 0.3214, 0.575, 0.3711], ["O", 0.2021, 0.9994, 0.6202], ["Nb", 0.6323, 0.8481, 0.007], ["Nb", 0.4205, 0.5083, 0.6467], ["Nb", 0.0215, 0.8203, 0.129], ["O", 0.7632, 0.3496, 0.1189], ["O", 0.4114, 0.738, 0.8478], ["O", 0.6309, 0.1022, 0.8664], ["O", 0.4019, 0.8309, 0.6576], ["Nb", 0.3076, 0.1486, 0.1277], ["O", 0.532, 0.9658, 0.2738], ["O", 0.7051, 0.7582, 0.5617], ["P", 0.2453, 0.8298, 0.2749], ["O", 0.6667, 0.3096, 0.8392], ["O", 0.9543, 0.2042, 0.1789], ["O", 0.281, 0.1033, 0.4329], ["O", 0.8893, 0.4154, 0.9185], ["Nb", 0.544, 0.7975, 0.5663], ["O", 0.5433, 0.4121, 0.633], ["O", 0.986, 0.8639, 0.9892], ["O", 0.9987, 0.6667, 0.1279], ["O", 0.6519, 0.1795, 0.6221], ["O", 0.6138, 0.7987, 0.1737], ["O", 0.1924, 0.1698, 0.2533], ["O", 0.0141, 0.2173, 0.9609], ["O", 0.3349, 0.2837, 0.0771], ["O", 0.864, 0.8429, 0.4319], ["O", 0.5875, 0.7678, 0.7365], ["O", 0.7311, 0.5002, 0.7203], ["O", 0.8547, 0.5905, 0.5233], ["O", 0.655, 0.202, 0.2349], ["O", 0.4255, 0.1393, 0.2462]]}, "run_times": ["r²SCAN and HSE06 on the channel's crystal in our DFT code (4 atoms): 11 s on 16 vCPUs (Intel Xeon).", "melt and quench of the insulator on the channel with PET-MAD, 10 runs (282 atoms): 1,297 to 1,551 s each on 16 vCPUs (AMD EPYC).", "r²SCAN relaxation of the stack in our DFT code, 10 runs (372 atoms): 467 to 1,531 s each on 16 vCPUs (Intel Xeon).", "melt, quench and vibrations of the glass with PET-MAD, on its energy's gradient, 6 runs (105 atoms): 3,586 to 3,912 s each on 4 vCPUs (AMD EPYC).", "r²SCAN relaxation of the glass in our DFT code, 6 runs (105 atoms): 313 to 820 s each on 16 vCPUs (AMD EPYC, Intel Xeon).", "levels of the glass in our DFT code, once with HSE06 and twice with dielectric-dependent PBE0, 6 runs (105 atoms): 269 to 720 s each on 16 vCPUs (AMD EPYC, Intel Xeon)."]}